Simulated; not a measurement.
{"material": "A free film of rock salt (Fm-3m) ZnO with (100) faces, 12 layers of cations thick, at its crystal's own lattice, bare", "series": ["A free film of a compound in the phase rock salt (Fm-3m) with (100) faces, 12 layers of cations thick, at its crystal's own lattice, bare. What changes is the compound.", "A free film of rock salt (Fm-3m) ZnO with (100) faces, at its crystal's own lattice, bare. What changes is the thickness."], "method": "Plane-wave PAW DFT in VASP 6.6.1, with static nuclei and a 600 eV cutoff, on a neutral periodic film of Zn12O12 with 14 Å of vacuum and a dipole correction. It was cut from the crystal's r²SCAN+rVV10 structure (indexed on a cell of 4.259, 4.259 and 4.259 Å at 90.0°, 90.0° and 90.0°), with a face of 3.012 × 3.012 Å at 90.0°. Energies are on a 3×6 k-mesh that is shifted off Γ. Levels are on a 6×6 one with Γ, which can miss a band's edge, and so are HSE06's energies, as differences from r²SCAN+rVV10's. One-shot HSE06 is HSE06's energy and levels on r²SCAN+rVV10's orbitals, without self-consistency. There is no vibrational energy, substrate or electrode. The learned potential PET-MAD, with an electrostatic term of ours, relaxed 114 arrangements of a face on 1 cut between the layers of cations, with the inside held, and then 10 whole films. With its steps, r²SCAN+rVV10 relaxed 1 structure. No larger cell was searched, and no other phase unless the film fell into it. Every atom was free, with no symmetry. The other functionals' values are single points on that structure and on its crystal's. By our own marks, a film keeps its phase if at most a twentieth of its middle layers' bonds break, as few are new, and as vectors they lie within 0.35 Å of the crystal's on average. A bond that moves by over 1.2 Å counts as broken.", "known_errors": ["r²SCAN+rVV10's bare surface energies, as means over Wulff shapes, against 17 measured on oxides, nearly all by calorimetry on powders: 28% off on average (our mark is 25%), and 7 are too large in size; the changes between them are 79% off (mark 50%), and 37 of 49 go the right way. This missed our marks. The measurements disagree too: monoclinic ZrO2 has 3.45 J/m² by its heat of solution (Radha et al., 2009), and 1.93 by that of adsorbing water (Drazin and Castro, 2015).", "r²SCAN+rVV10's shifts of the outer atoms, against 18 from diffraction on TiO2, Al2O3, MgO and ZnO: 64% off on average (our mark is 40%), and 12 are too large in size; 16 of 18 have the right sign. This missed our marks.", "The crystals' ionisation energies in HSE06, one-shot or self-consistent, against 9 from photoemission on oxides and GaN: 7% off on average (our mark is 10%), and 3 are too large in size; the changes between them are 71% off (mark 50%), and 24 of 27 go the right way. This missed our marks.", "A search with twice the effort, from another seed, found a lower form, by over 0.02 J/m², in 0 of 40 bare films that keep their phase. The largest gain was 0.00 J/m², or 0% of their mean surface energy.", "The records give the forms so found, but a film with no such start may have missed as much.", "In PBEsol, Quantum ESPRESSO's energies for each area differ from VASP's by 1.1% on average, in 82 of our bare films.", "On average over the 27 of our bare ZnO films that had both, one-shot HSE06 differs from self-consistent HSE06 by 0.4% in the energy for each area, +0.32 eV (+5.0%) in the ionisation energy and +0.09 eV (+3.4%) in the gap."], "thickness_at_the_crystal's_density_nm": 2.56, "r²SCAN+rVV10_phase": "Of the 36 bonds that its middle has as cut, it has broken 0, and it has made 0 new. As vectors they lie 0.00 Å from the crystal's. The coordination there is 6.0. So it keeps its phase.", "energies": {"about": "The film's energy over that of its crystal, for the area of its two faces, so it's their mean.", "surface_energy_J_per_m2": {"r²SCAN+rVV10": 1.082, "r²SCAN": 0.821, "PBEsol": 0.734, "LDA": 0.966, "one-shot HSE06": 0.653, "spread_as_percent_of_the_main_value": 40}, "the_compound's_usual_phase": "wurtzite (P6₃mc)", "the_film's_energy_over_that_phase's_crystal_meV_per_cation": {"r²SCAN+rVV10": 250.1, "r²SCAN": 280.8, "PBEsol": 295.7, "LDA": 307.8, "one-shot HSE06": 318.3}, "its_own_crystal's_part_of_that_meV_per_cation": {"r²SCAN+rVV10": 148.0, "r²SCAN": 203.3, "PBEsol": 226.5, "LDA": 216.6, "one-shot HSE06": 256.7}}, "r²SCAN+rVV10_stress": {"about": "The film's stress beyond its crystal's, as the mean of its two faces. It's positive where a face would shrink, and x is along the cell's first axis.", "surface_stress_N_per_m": {"xx": 4.28, "yy": 4.27, "xy": 0.0}}, "levels_eV": {"the_top's_vacuum_over_the_bottom's": {"r²SCAN+rVV10": 0.0, "r²SCAN": 0.0, "PBEsol": 0.0, "LDA": 0.0}, "about_the_edges": "Against the vacuum beside each face. The film's own edges are its last filled and first empty levels, wherever in the film they lie. The crystal's edges are those of the bulk, placed by the mean potential at the middle layers' cations, so they leave out surface states and confinement.", "the_film's_own_edges": {"r²SCAN+rVV10": {"top": {"ionisation_energy": 5.26, "electron_affinity": 3.83}, "bottom": {"ionisation_energy": 5.26, "electron_affinity": 3.83}, "gap": 1.43}, "one-shot HSE06": {"top": {"ionisation_energy": 6.2, "electron_affinity": 3.61}, "bottom": {"ionisation_energy": 6.2, "electron_affinity": 3.61}, "gap": 2.59}}, "the_crystal's_edges": {"r²SCAN+rVV10": {"top": {"ionisation_energy": 5.31, "electron_affinity": 3.75}, "bottom": {"ionisation_energy": 5.3, "electron_affinity": 3.75}, "gap": 1.56}, "one-shot HSE06": {"top": {"ionisation_energy": 6.32, "electron_affinity": 3.54}, "bottom": {"ionisation_energy": 6.32, "electron_affinity": 3.54}, "gap": 2.78}}}, "r²SCAN+rVV10_structure": {"about": "Coordinations are Hoppe's effective ones, with their weighted bond lengths. An anion's charge is Bader's, with its hydrogens'. A face's anions are those down to 1.2 Å under its outer layer of cations.", "space_group_within_0.05_A": "P4/nmm", "its_cut_leaves_two_like_faces": true, "the_crystal": {"coordination": 6.0, "bond_A": 2.13, "bader_charge_e": 1.32, "anions": ["1 O on 6 cations at 2.13 Å, -1.32 e"]}, "layers_of_cations_from_the_top": {"coordination": [5.0, 6.0, 6.0, 6.0, 6.0, 6.0, 6.0, 6.0, 6.0, 6.0, 6.0, 5.0], "bond_A": [2.125, 2.132, 2.129, 2.13, 2.13, 2.13, 2.13, 2.13, 2.13, 2.129, 2.132, 2.125], "bader_charge_e": [1.3, 1.31, 1.32, 1.32, 1.32, 1.32, 1.32, 1.32, 1.32, 1.32, 1.31, 1.3]}, "spacings_between_them_A": [2.09, 2.142, 2.129, 2.129, 2.13, 2.132, 2.13, 2.129, 2.129, 2.142, 2.09], "their_changes_from_the_crystal's_percent": [-1.8, 0.6, 0.0, 0.0, 0.0, 0.1, 0.0, 0.0, 0.0, 0.6, -1.8], "each_face's_anions_and_any_foreign_ones_inside": {"top": ["1 O on 5 cations at 2.13 Å, -1.29 e"], "bottom": ["1 O on 5 cations at 2.13 Å, -1.29 e"]}, "cell_A": [[3.012, 0.0, 0.0], [0.0, 3.012, 0.0], [0.0, 0.0, 37.5]], "fractional_positions": {"O": "0.4990 0.4999 0.8129; 0.9989 0.9998 0.7555; 0.4988 0.4998 0.6989; 0.9989 0.9997 0.6420; 0.4993 0.4995 0.5852; 0.9996 0.9996 0.5284; 0.4997 0.4997 0.4716; 0.9999 0.9998 0.4148; 0.4999 0.4997 0.3580; 0.9997 0.9996 0.3011; 0.4994 0.4995 0.2445; 0.9993 0.9994 0.1871", "Zn": "0.9992 0.9999 0.8116; 0.4989 0.4999 0.7559; 0.9987 0.9998 0.6988; 0.4989 0.4997 0.6420; 0.9994 0.9995 0.5852; 0.4997 0.4996 0.5284; 0.9999 0.9998 0.4716; 0.5001 0.5000 0.4148; 0.0001 0.9998 0.3580; 0.4999 0.4997 0.3012; 0.9995 0.9995 0.2441; 0.4993 0.4994 0.1884"}}, "run_times": ["a crystal's r²SCAN+rVV10 relaxation in VASP, with steps from PET-MAD, 2 runs (2 to 4 atoms): 198 to 283 s each on 8 vCPUs (AMD EPYC).", "a search of the faces with the learned potential PET-MAD, 2 runs (24 atoms): 54 to 66 s each on 16 vCPUs (AMD EPYC, Intel Xeon).", "a film's r²SCAN+rVV10 relaxation in VASP, with steps from PET-MAD, 2 runs (24 atoms): 1,809 to 2,243 s each on 16 vCPUs (AMD EPYC, Intel Xeon).", "a film's single points in VASP, in r²SCAN+rVV10, r²SCAN, PBEsol and the LDA, with Bader's charges by critic2 (24 atoms): 566 s on 16 vCPUs (AMD EPYC).", "a film's one-shot HSE06 single point in VASP, after one in r²SCAN+rVV10 (24 atoms): 1,439 s on 16 vCPUs (AMD EPYC).", "a crystal's single points in VASP, in r²SCAN+rVV10, r²SCAN, PBEsol and the LDA, with Bader's charges by critic2, 3 runs (2 to 4 atoms): 72 to 258 s each on 8 vCPUs (AMD EPYC).", "a crystal's one-shot HSE06 single point in VASP, after one in r²SCAN+rVV10, 3 runs (2 to 4 atoms): 159 to 370 s each on 8 vCPUs (AMD EPYC)."]}